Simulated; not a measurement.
{"title": "A matched pair for the selective deposition of Ru: RuO₄, with nPrCOOH as the inhibitor, on TiN(100) and on SiO₂", "precursor": "RuO₄ [ruthenium tetroxide]", "inhibitor": "nPrCOOH [butanoic acid]", "co-reactant": "H₂ [hydrogen]", "series": ["Selective deposition: each precursor, after nPrCOOH [butanoic acid], on two surfaces. The first is bare TiN(100), and the second is amorphous SiO₂ with 4.1 OH per nm²", "Selective deposition: RuO₄ [ruthenium tetroxide], after each inhibitor, on two surfaces. The first is bare TiN(100), and the second is amorphous SiO₂ with 4.1 OH per nm²"], "method": "Plane-wave PAW DFT, on periodic slabs. Learned potentials quenched any glass and proposed the poses and paths, and r²SCAN+rVV10 refined the lowest, so it gives the structures, bond lengths and charges. The other functionals' energies are single points on those structures, with hybrids only where the slab has a gap. A lower pose or path may exist, and only a few sorts of first reaction were searched. On a layer those were up to three sorts at what is left of the surface, and one attack on the inhibitor.", "known_errors": "Such calculations failed our test of whether they predict a measured selectivity. A kinetic rule, which we fixed beforehand, turned their energies into a call of growth on one surface, on the other, or with no selectivity. It was right for 22 of 50 published cases (44%), where always saying “no selectivity” is right for 25. Of the 25 selective cases it got 6 and had 3 backwards, and it called 9 of the other 25 selective. Where all the functionals agreed it was right for 19 of 38. On 24 further cases it got 11, as does that same guess. This tests the slabs, the energies and that rule together, and says nothing of any one energy's accuracy. The simpler comparisons of rates that are given here weren't tested themselves, and neither they nor the methods' agreement should be read as a forecast of whether or where a film grows. Each surface is one small, ideal patch, which is taken to stay as it is. A rate is that of the most reactive site that was found, however scarce, so a face with few such sites can seem as reactive as one with many. Steps, grain boundaries, dirt, later reactions, the precursor's decomposition in the gas and the growth of nuclei are left out, so a ratio of first steps' rates isn't a film's selectivity. This method's transition states missed our check against measurements: r²SCAN+rVV10 put 18 of 19, mostly of small molecules on silicon and metals, lower against the gas than experiments do, and was off by 0.38 eV on average (76% of their mean size, or 3.7 decades in a rate at 250 °C), and rev-vdW-DF2 by 0.30 eV (59%). A second check judged r²SCAN+rVV10's mean errors by pass marks that we fixed beforehand. Its measurements are mostly of small molecules, and its desorptions mostly of weakly bound ones, near 200 K. The 55 free-energy barriers to desorption from metals were 22% off, mostly too high, which passes, but is no better than guessing one value for all (rev-vdW-DF2 was 30% off, mostly too low, and misses). Without Au and Ag r²SCAN+rVV10's error is 32%, which would miss. The 31 on bare oxides and graphite were 18% off, which passes (rev-vdW-DF2 was 29% off, and misses). The 20 prefactors of desorption were 1.5 decades off, mostly too high, which only just passes, but is no better than guessing one value for all. The 16 free-energy barriers to a first reaction on metals were 26% off, mostly too low, which misses (rev-vdW-DF2 was 26% off, mostly too low, and misses). The 14 free-energy barriers to a layer's decomposition on metals were 51% off, mostly too high, which misses, and is no better than guessing one value for all (rev-vdW-DF2 was 50% off, and misses). The worst was four times too high, in a perfect layer that left its fragments no free site, and 3 more layers gave no value. The 10 chances that a precursor reacts at a collision were 4.2 decades off, too high in 8, which misses, and is no better than guessing one value for all (rev-vdW-DF2 was 4.0 decades off, too high in 8, and misses). About half of those references are our estimates from the dose that saturates a face, whereas the calculation is for its best site. The 12 chances that H₂ or CH₄ reacts at a collision with a metal were 1.6 decades off, too high in 12, which passes (rev-vdW-DF2 was 1.0 decades off, too high in 10, and passes). The 43 full layers' densities were 27% off, which misses. On metals the outcome was right for 42 of 43 molecules that react on heating, and 18 of 27 that leave whole, which misses. Another 5 of its slowest cases hadn't ended. No rate was checked for a precursor of Mo, Ru or Hf, on a native oxide, or for any precursor on a layer. The SiO₂ slab isn't in its lowest form. The values here count from the slab as it was prepared, unless they say otherwise.", "definitions": "Energies are electronic ones, in eV, with no zero-point term. A binding energy, a top and a reaction energy count from the surface and the molecule apart, and are negative where they lie lower. A reaction's top is its highest saddle, or what stands in for one, and its products may lie higher still. Its barrier is that top above the whole molecule's bound state, as it's given. No barrier was searched between that state and the gas or a path's start, so the desorption barrier is taken as the binding's size. A reaction's values are those of the site where its path was followed, and its product may lie lower at another. A table of the fastest reaction's rates takes each method's own fastest at each temperature. But on a layer each reaction's way in from the gas was followed too, and gives the top where it's the harder step. A layer's loss counts from the intact layer, with any co-reactant apart. It's that of one of the better-held molecules, so a weaker one may go sooner, and the last ones later. A method that has no value for it is given r²SCAN+rVV10's in the fates. Those and the uptakes are a freshly dosed layer's, before any co-reactant. A star marks what is bound to the surface, and ·H a molecule or ligand that has taken up a hydrogen.", "rates": {"about": "Rates are by transition-state theory, from each named method's energies on r²SCAN+rVV10's structures, with a value for each temperature. The spread is the range of the methods' logarithms. rev-vdW-DF2 and optB88-vdW are close kin, so their agreement shows little. Gases are ideal, with their translation, rigid rotation, symmetry number and spin. Calculated vibrations are r²SCAN+rVV10's harmonic ones, of the whole molecule and of the surface's light atoms that it engages. A small imaginary one counts as real, and any under 50 cm⁻¹ is raised to that. Vibrations from the clean face are r²SCAN+rVV10's harmonic ones for the same sort of state without the inhibitor, so they leave out any entropy that crowding takes. Estimated vibrations come from a rule of ours, which turns a gas's rigid motions into soft vibrations and is fitted to calculated ones, so their prefactors are only typical ones. On 919 calculated states, most of them outside that fit, it misses the free energy's thermal part by 12% on average (about 13-fold in a rate at 280 °C), and by far more with bulky ligands, so it's shifted to match a like calculated state where there is one. Every site is taken to cover 0.2 nm², to match the calculated one, to ignore its neighbours and to trap each molecule that strikes it while it's empty. Desorption follows from that by detailed balance. “At once” marks a constant over kT/h, about 10¹³ s⁻¹, where this theory fails and no spread is given. A reaction's rate is how fast an unreacted site is converted for good, if that were its only reaction. A product can fall back until its by-product leaves, or until a further step uses it up, which is assumed to take a second. Only the time that a site spends unreacted is counted, so a rate can exceed that step's. A layer's group that leaves as a molecule counts as lost only once it's in the gas. An H atom that splits off an arriving molecule on a metal is assumed not to return. The rate includes the wait for a molecule, so it can't exceed the collisions, and methods that all reach that limit may still differ on the barrier. Tunnelling, other conformers and a weakly bound molecule's free gliding are left out, so the spread isn't the whole error. These are single steps on an ideal face, and not rates of growth.", "celsius": [150, 250, 350], "pressures_Pa": {"precursor": 10, "inhibitor": 100, "co-reactant": 100}}, "surfaces": {"TiN(100)": {"is": "bare TiN(100)", "work_function_eV": {"r²SCAN+rVV10": 2.79}}, "SiO₂": {"is": "amorphous SiO₂ with 4.1 OH per nm²", "note": "This is one patch of 1.5 nm² of one glass, whose sites differ from each other and from other patches'. It has strained small rings, and hollows about 5 Å deep.", "slab's_band_edges_from_the_vacuum_eV": {"r²SCAN+rVV10": {"highest_filled": -8.15, "lowest_empty": -1.93}, "HSE06-D3(BJ)": {"highest_filled": -9.09, "lowest_empty": -1.75}}}}, "precursor_on_the_clean_surfaces": {"TiN(100)": {"cell": "1.16 nm², 104 atoms before the gas, 3×3 k-points and 540 eV", "doubts": ["Some of these results are doubtful; see the notes after them."], "whole_molecule": {"held_by": "4 bonds between its O and the face's Ti and 1 bond between its Ru and the face's N", "shortest_distances_Å": {"its O to the face's Ti": 1.73, "its Ru to the face's N": 1.98}, "its_most_stretched_bond": "Ru–O, by 22%", "bader_charge_of_the_bound_molecule_e": -2.63, "binding_energy_eV": {"r²SCAN+rVV10": -8.75, "rev-vdW-DF2": -7.29, "optB88-vdW": -7.72, "spread": "1.46 eV (17%)"}, "vibrations": "calculated", "desorption": {"log10_prefactor_per_second_at_250_C": 17.5, "log10_rate_constant_per_second": {"r²SCAN+rVV10": [-85.8, -66.1, -52.7], "rev-vdW-DF2": [-68.4, -51.9, -40.8], "optB88-vdW": [-73.5, -56.1, -44.3], "spread": [17.4, 14.2, 11.9]}}}, "fastest_reaction_by_r²SCAN+rVV10_at_250_C": {"equation": "RuO₄ → RuO₂* + O* + O*, in which further bonds part too", "doubts": ["Some of these results are doubtful; see the notes after them."], "sort": "scission of its Ru–O bond", "lengths_at_its_top_Å": {"Ru–O, parting": 2.93}, "bader_charge_of_the_gas's_atoms_at_its_end_e": -3.13, "barrier_eV": {"r²SCAN+rVV10": 1.77, "rev-vdW-DF2": 1.67, "optB88-vdW": 1.65, "spread": "0.12 eV (7%)"}, "top_eV": {"r²SCAN+rVV10": -6.99, "rev-vdW-DF2": -5.62, "optB88-vdW": -6.07, "spread": "1.37 eV (20%)"}, "reaction_energy_eV": {"r²SCAN+rVV10": -7.85, "rev-vdW-DF2": -6.43, "optB88-vdW": -6.95, "spread": "1.42 eV (18%)"}, "vibrations": "calculated", "log10_prefactor_per_second_at_250_C": 12.9, "notes_on_the_results": {"doubts": ["By r²SCAN+rVV10 at 250 °C its product mostly falls back, so its rate rests on the assumed further step, and would be higher if that is quicker.", "One of its bonds parts where no saddle was located, so its saddle is that of another stage.", "Bonds other than its own changed too, and the energies include that."]}}, "log10_rate_of_the_fastest_reaction_per_site_per_second": {"r²SCAN+rVV10": [-10.1, -8.1, -6.7], "rev-vdW-DF2": [-9.6, -7.7, -6.3], "optB88-vdW": [-8.6, -6.8, -5.6], "spread": [1.5, 1.3, 1.1]}, "notes_on_the_results": {"doubts": ["The bound molecule has a bond far longer than in the gas (Ru–O, by 22%), so it's only loosely called whole."]}}, "SiO₂": {"cell": "1.45 nm², 101 atoms before the gas, 1×1 k-points and 540 eV", "whole_molecule": {"held_by": "no bond or hydrogen bond, going by distances", "shortest_distances_Å": {"its Ru to the face's O": 3.24}, "bader_charge_of_the_bound_molecule_e": -0.02, "binding_energy_eV": {"r²SCAN+rVV10": -0.64, "rev-vdW-DF2": -0.49, "optB88-vdW": -0.7, "HSE06-D3(BJ)": -0.7, "ωB97M-V": -0.62, "spread": "0.21 eV (33%)"}, "vibrations": "calculated", "desorption": {"log10_prefactor_per_second_at_250_C": 15.2, "log10_rate_constant_per_second": {"r²SCAN+rVV10": [8.9, 10.1, 10.9], "rev-vdW-DF2": [10.6, 11.5, 12.1], "optB88-vdW": [8.2, 9.5, 10.4], "HSE06-D3(BJ)": [8.2, 9.6, 10.5], "ωB97M-V": [9.1, 10.3, 11.1], "spread": [2.4, 2.0, 1.7]}}}, "fastest_reaction_by_r²SCAN+rVV10_at_250_C": {"equation": "O–H* + RuO₄ → O–RuO₃(OH)*", "doubts": ["Some of these results are doubtful; see the notes after them."], "sort": "addition of the face's O–H to its oxo ligand", "lengths_at_its_top_Å": {"O–H, parting": 1.39, "H–O, forming": 1.07, "Ru–O, forming": 2.22}, "bader_charge_of_the_gas's_atoms_at_its_end_e": -0.1, "barrier_eV": {"r²SCAN+rVV10": 1.28, "rev-vdW-DF2": 1.2, "optB88-vdW": 1.24, "HSE06-D3(BJ)": 1.5, "ωB97M-V": 1.59, "spread": "0.39 eV (30%)"}, "top_eV": {"r²SCAN+rVV10": 0.64, "rev-vdW-DF2": 0.71, "optB88-vdW": 0.53, "HSE06-D3(BJ)": 0.81, "ωB97M-V": 0.97, "spread": "0.44 eV (69%)"}, "reaction_energy_eV": {"r²SCAN+rVV10": 0.51, "rev-vdW-DF2": 0.62, "optB88-vdW": 0.41, "HSE06-D3(BJ)": 0.64, "ωB97M-V": 0.67, "spread": "0.26 eV (51%)"}, "vibrations": "calculated", "log10_prefactor_per_second_at_250_C": 11.0, "notes_on_the_results": {"doubts": ["By r²SCAN+rVV10 at 250 °C its product mostly falls back, so its rate rests on the assumed further step, and would be higher if that is quicker."]}}, "log10_rate_of_the_fastest_reaction_per_site_per_second": {"r²SCAN+rVV10": [-19.1, -17.8, -16.9], "rev-vdW-DF2": [-20.4, -18.8, -17.7], "optB88-vdW": [-17.9, -16.8, -16.0], "HSE06-D3(BJ)": [-20.7, -19.1, -17.9], "ωB97M-V": [-21.1, -19.4, -18.2], "spread": [3.2, 2.6, 2.2]}}}, "inhibitor_on_the_clean_surfaces": {"TiN(100)": {"cell": "1.16 nm², 104 atoms before the gas, 3×3 k-points and 540 eV", "whole_molecule": {"held_by": "1 bond between its O and the face's Ti and 1 hydrogen bond between its H and the face's N", "shortest_distances_Å": {"its O to the face's Ti": 2.18, "its H to the face's N": 1.58}, "its_most_stretched_bond": "O–H, by 9%", "bader_charge_of_the_bound_molecule_e": -0.14, "binding_energy_eV": {"r²SCAN+rVV10": -1.34, "rev-vdW-DF2": -1.14, "optB88-vdW": -1.27, "spread": "0.20 eV (15%)"}, "vibrations": "calculated", "desorption": {"log10_prefactor_per_second_at_250_C": 18.0, "log10_rate_constant_per_second": {"r²SCAN+rVV10": [2.4, 5.4, 7.4], "rev-vdW-DF2": [4.9, 7.4, 9.1], "optB88-vdW": [3.3, 6.2, 8.1], "spread": [2.5, 2.0, 1.7]}}}, "fastest_reaction_by_r²SCAN+rVV10_at_250_C": {"equation": "nPrCOOH → C₄H₇O₂* + H*, by O–H scission, with the H going to the face's N", "doubts": ["Some of these results are doubtful; see the notes after them."], "sort": "scission of its O–H bond at the face's N", "lengths_at_its_top_Å": {"O–H, parting": 1.13, "H–N, forming": 1.41}, "bader_charge_of_the_gas's_atoms_at_its_end_e": -0.41, "barrier_eV": {"r²SCAN+rVV10": 0.02, "rev-vdW-DF2": 0.02, "optB88-vdW": 0.04, "spread": "0.02 eV"}, "top_eV": {"r²SCAN+rVV10": -1.32, "rev-vdW-DF2": -1.11, "optB88-vdW": -1.23, "spread": "0.21 eV (16%)"}, "reaction_energy_eV": {"r²SCAN+rVV10": -1.93, "rev-vdW-DF2": -1.62, "optB88-vdW": -1.78, "spread": "0.31 eV (16%)"}, "vibrations": "calculated", "notes_on_the_results": {"doubts": ["By r²SCAN+rVV10 at 250 °C its H could return within a second, so its rate holds only if that H is carried off."]}}, "log10_rate_of_the_fastest_reaction_per_site_per_second": {"r²SCAN+rVV10": [5.4, 5.4, 5.4], "rev-vdW-DF2": [5.4, 5.4, 5.4], "optB88-vdW": [5.4, 5.4, 5.4], "spread": [0.0, 0.0, 0.0]}}, "SiO₂": {"cell": "1.45 nm², 101 atoms before the gas, 1×1 k-points and 540 eV", "whole_molecule": {"held_by": "2 hydrogen bonds between its O and the face's H and 1 hydrogen bond between its H and the face's O", "shortest_distances_Å": {"its O to the face's H": 1.76, "its H to the face's O": 1.81}, "bader_charge_of_the_bound_molecule_e": 0.03, "binding_energy_eV": {"r²SCAN+rVV10": -1.33, "rev-vdW-DF2": -1.25, "optB88-vdW": -1.48, "HSE06-D3(BJ)": -1.36, "ωB97M-V": -1.31, "spread": "0.23 eV (17%)"}, "vibrations": "calculated", "desorption": {"log10_prefactor_per_second_at_250_C": 18.6, "log10_rate_constant_per_second": {"r²SCAN+rVV10": [3.9, 6.7, 8.6], "rev-vdW-DF2": [4.9, 7.5, 9.3], "optB88-vdW": [2.1, 5.2, 7.4], "HSE06-D3(BJ)": [3.5, 6.4, 8.4], "ωB97M-V": [4.1, 6.9, 8.8], "spread": [2.8, 2.3, 1.9]}}}, "fastest_reaction_by_r²SCAN+rVV10_at_250_C": {"equation": "OH* + nPrCOOH → C₄H₇O₂* + H₂O", "sort": "condensation of its O–H with the face's O–H group", "lengths_at_its_top_Å": {"O–H, parting": 1.15, "Si–O, parting": 1.78, "H–O, forming": 1.24, "Si–O, forming": 1.83}, "barrier_eV": {"r²SCAN+rVV10": 1.1, "rev-vdW-DF2": 1.06, "optB88-vdW": 1.14, "HSE06-D3(BJ)": 1.14, "ωB97M-V": 1.17, "spread": "0.11 eV (10%)"}, "top_eV": {"r²SCAN+rVV10": -0.23, "rev-vdW-DF2": -0.18, "optB88-vdW": -0.35, "HSE06-D3(BJ)": -0.22, "ωB97M-V": -0.14, "spread": "0.21 eV (91%)"}, "reaction_energy_with_the_by_product_in_the_gas_eV": {"r²SCAN+rVV10": -0.08, "rev-vdW-DF2": -0.03, "optB88-vdW": -0.2, "HSE06-D3(BJ)": -0.11, "ωB97M-V": -0.15, "spread": "0.17 eV"}, "the_same_with_the_product_settled_to_a_lower_form_which_the_rates_do_not_use_eV": {"r²SCAN+rVV10": -0.32, "rev-vdW-DF2": -0.32, "optB88-vdW": -0.47, "HSE06-D3(BJ)": -0.39, "ωB97M-V": -0.36, "spread": "0.15 eV (47%)"}, "desorption_barrier_of_the_by_product_eV": {"r²SCAN+rVV10": 0.62, "rev-vdW-DF2": 0.61, "optB88-vdW": 0.65, "HSE06-D3(BJ)": 0.62, "ωB97M-V": 0.54, "spread": "0.11 eV (18%)"}, "vibrations": "calculated", "log10_prefactor_per_second_at_250_C": 12.6}, "log10_rate_of_the_fastest_reaction_per_site_per_second": {"r²SCAN+rVV10": [0.4, 1.4, 1.0], "rev-vdW-DF2": [0.7, 0.9, 0.7], "optB88-vdW": [0.0, 2.2, 2.0], "HSE06-D3(BJ)": [0.0, 1.3, 1.0], "ωB97M-V": [-0.4, 0.5, 0.3], "spread": [1.1, 1.7, 1.7]}, "other_reactions": [{"equation": "nPrCOOH → C₄H₇O₂* + H*, by O–H scission, opening one of the face's Si–O bonds", "r²SCAN+rVV10": {"top_eV": -0.17, "reaction_energy_eV": -0.87}, "notes_on_the_results": {"doubts": ["At 250 °C its product mostly falls back."]}}]}}, "inhibitor_layers": {"TiN(100)": {"form": "a layer of C₄H₇O₂ from nPrCOOH, held by O–Ti bonds (nPrCOOH → C₄H₇O₂* + ½ H₂)", "doubts": ["Some of these results are doubtful; see the notes after them."], "molecules_in_the_cell": 10, "molecules_per_nm2": 5.6, "height_Å": 6.8, "bonds_to_the_face": {"O–Ti": {"for_each_molecule": 2.0, "mean_Å": 2.05}}, "share_of_the_face_hidden_from_above": 0.98, "widest_opening_from_above_Å": 0.8, "widest_opening_with_one_missing_Å": 0.8, "energy_of_adding_the_first_eV": {"r²SCAN+rVV10": -2.63, "rev-vdW-DF2": -2.3, "optB88-vdW": -2.51, "spread": "0.33 eV (13%)"}, "loss_by_heat": {"equation": "C₄H₇O₂* → C₄H₇O* + O*", "doubts": ["An acid's layer on a metal may also decompose by C–H scission, which wasn't searched, and so may go far sooner than this.", "Some of these results are doubtful; see the notes after them."], "top_eV": {"r²SCAN+rVV10": 2.35, "rev-vdW-DF2": 2.39, "optB88-vdW": 2.28, "spread": "0.11 eV (5%)"}, "reaction_energy_eV": {"r²SCAN+rVV10": 2.12, "rev-vdW-DF2": 2.2, "optB88-vdW": 2.06, "spread": "0.14 eV (7%)"}, "vibrations": "calculated and estimated", "notes_on_the_results": {"doubts": ["By r²SCAN+rVV10 at 250 °C its product mostly falls back, so its rate of crossing is an upper limit on its decomposing by this path.", "In C₄H₇O₂* → C₄H₇O* + O* nothing was followed to the gas. Its products lie where the path ended, which may be far above their lowest places. So the molecule may decompose nearly as fast as it crosses that top.", "The layer is crowded, in that its weakest molecule gains 0.4 eV less than a lone one in r²SCAN+rVV10. Any one molecule's loss can relieve that, so a fast loss may only thin the layer."]}}, "notes_on_the_results": {"doubts": ["The program warned of the cell with 1 molecule (density in vacuum).", "The program warned of the cell with 2 molecules (density in vacuum).", "The program warned of the cell with 3 molecules (density in vacuum).", "The program warned of the cell with 4 molecules (density in vacuum).", "The program warned of the cell with 6 molecules (density in vacuum).", "The program warned of the cell with 7 molecules (density in vacuum).", "The program warned of the cell with 8 molecules (density in vacuum).", "The program warned of the cell with 9 molecules (density in vacuum).", "The program warned of the cell with 10 molecules (density in vacuum).", "The program warned of the cell with 11 molecules (density in vacuum)."]}}, "SiO₂": {"form": "a layer of C₄H₇O₂ from nPrCOOH, held by O–Si bonds, in place of some of the face's OH (nPrCOOH + OH* → C₄H₇O₂* + H₂O)", "molecules_in_the_cell": 5, "molecules_per_nm2": 3.4, "height_Å": 3.8, "bonds_to_the_face": {"O–Si": {"for_each_molecule": 1.0, "mean_Å": 1.64}}, "hydrogen_bonds": {"the face's O–H to its O": {"for_each_molecule": 0.2, "mean_Å": 1.76}}, "share_of_the_face_hidden_from_above": 0.82, "widest_opening_from_above_Å": 2.8, "widest_opening_with_one_missing_Å": 3.6, "face's_protons_left_in_the_cell": {"O–H": 1}, "energy_of_adding_the_first_eV": {"r²SCAN+rVV10": -0.29, "rev-vdW-DF2": -0.31, "optB88-vdW": -0.46, "HSE06-D3(BJ)": -0.38, "ωB97M-V": -0.34, "spread": "0.17 eV (59%)"}, "loss_by_heat": {"equation": "C₄H₇O₂* + H* → C₃H₈ + CO₂*", "doubts": ["The step C₄H₇O₂* + H* → nPrCOOH uses up a cell's 1 remaining acidic H, so by itself it can take at most 1 of its 5 molecules, and only thins the layer.", "The step C₄H₇O₂* + H* → C₃H₈ + CO₂* uses up a cell's 1 remaining acidic H, so by itself it can take at most 1 of its 5 molecules, and only thins the layer.", "Some of these results are doubtful; see the notes after them."], "top_eV": {"r²SCAN+rVV10": 3.54, "rev-vdW-DF2": 3.42, "optB88-vdW": 3.34, "HSE06-D3(BJ)": 3.82, "ωB97M-V": 3.82, "spread": "0.48 eV (14%)"}, "reaction_energy_with_the_by_product_in_the_gas_eV": {"r²SCAN+rVV10": 1.91, "rev-vdW-DF2": 1.82, "optB88-vdW": 1.98, "HSE06-D3(BJ)": 1.92, "ωB97M-V": 1.94, "spread": "0.16 eV (8%)"}, "vibrations": "estimated", "notes_on_the_results": {"doubts": ["A stretch of its way has no located saddle, and a higher one may lie there.", "The layer is crowded, in that its weakest molecule gains 0.3 eV less than a lone one in r²SCAN+rVV10. Any one molecule's loss can relieve that, so a fast loss may only thin the layer."]}}, "loss_by_H₂": {"equation": "C₄H₇O₂* + H₂ → nPrCOOH + H*", "doubts": ["Some of these results are doubtful; see the notes after them."], "top_eV": {"r²SCAN+rVV10": 1.39, "rev-vdW-DF2": 1.37, "optB88-vdW": 1.44, "HSE06-D3(BJ)": 1.39, "ωB97M-V": 1.56, "spread": "0.19 eV (14%)"}, "reaction_energy_with_the_by_product_in_the_gas_eV": {"r²SCAN+rVV10": 1.33, "rev-vdW-DF2": 1.16, "optB88-vdW": 1.44, "HSE06-D3(BJ)": 1.15, "ωB97M-V": 1.36, "spread": "0.29 eV (22%)"}, "vibrations": "calculated", "log10_rate_per_molecule_per_second": {"r²SCAN+rVV10": [-14.5, -11.1, -8.9], "rev-vdW-DF2": [-14.3, -11.0, -8.8], "optB88-vdW": [-15.1, -11.6, -9.3], "HSE06-D3(BJ)": [-14.5, -11.1, -8.9], "ωB97M-V": [-16.5, -12.8, -10.2], "spread": [2.2, 1.8, 1.4]}, "notes_on_the_results": {"doubts": ["Another proposed path, which might be lower, came to nothing in DFT.", "One of its bonds parts where no saddle was located, so its saddle is that of another stage.", "The layer is crowded, in that its weakest molecule gains 0.3 eV less than a lone one in r²SCAN+rVV10. Any one molecule's loss can relieve that, so a fast loss may only thin the layer."]}}}}, "precursor_on_a_full_layer": {"TiN(100)": {"cell": "1.78 nm², with 290 atoms in the slab and its layer, 2×2 k-points and a cutoff of 540 eV", "doubts": ["Some of these results are doubtful; see the notes after them."], "not_searched": ["The products of scission of its Ru–O bond didn't keep their bonds as DFT relaxed them."], "whole_molecule": {"held_by": "the charge that it has traded with the surface, with no bond or hydrogen bond, going by distances", "shortest_distances_Å": {"its O to an inhibitor's H": 2.24}, "height_of_its_Ru_above_the_undisturbed_layer's_highest_heavy_atom_Å": 0.6, "bader_charge_of_the_bound_molecule_e": -0.67, "binding_energy_eV": {"r²SCAN+rVV10": -1.28, "rev-vdW-DF2": -0.98, "optB88-vdW": -1.21, "spread": "0.30 eV (23%)"}, "vibrations": "estimated", "desorption": {"log10_prefactor_per_second_at_250_C": 15.4, "log10_rate_constant_per_second": {"r²SCAN+rVV10": [1.5, 4.2, 6.0], "rev-vdW-DF2": [5.0, 7.0, 8.4], "optB88-vdW": [2.3, 4.8, 6.5], "spread": [3.5, 2.8, 2.4]}}}, "fastest_reaction_by_r²SCAN+rVV10_at_250_C": {"equation": "[C₄H₆O₂]H* + RuO₄ → [C₄H₆O₂]ORuO₂(OH)*, where the inhibitor's group is in square brackets", "doubts": ["Some of these results are doubtful; see the notes after them."], "sort": "an attack at a C–H bond of the inhibitor's, whose carbon is bonded to C", "lengths_at_its_top_Å": {"C–H, parting": 2.07, "H–O, forming": 0.99, "C–O, forming": 2.14}, "barrier_eV": {"r²SCAN+rVV10": 1.38, "rev-vdW-DF2": 1.48, "optB88-vdW": 1.48, "spread": "0.10 eV (7%)"}, "top_eV": {"r²SCAN+rVV10": 0.1, "rev-vdW-DF2": 0.5, "optB88-vdW": 0.27, "spread": "0.40 eV (400%)"}, "reaction_energy_eV": {"r²SCAN+rVV10": -1.35, "rev-vdW-DF2": -0.74, "optB88-vdW": -0.96, "spread": "0.61 eV (45%)"}, "vibrations": "estimated", "log10_prefactor_per_second_at_250_C": 10.8, "notes_on_the_results": {"doubts": ["Its saddle wasn't followed down to the reactants and the products."]}}, "note_on_the_rates": "They take the molecule to wait as the bound ion, whose coverage isn't known. An empty site's rate, which is an upper limit, has a log10 of -2.0 at 250 °C in r²SCAN+rVV10.", "log10_rate_of_the_fastest_reaction_per_site_per_second": {"r²SCAN+rVV10": [-5.1, -2.4, -2.9], "rev-vdW-DF2": [-7.1, -6.8, -7.8], "optB88-vdW": [-6.4, -4.7, -6.0], "spread": [2.0, 4.4, 4.9]}, "notes_on_the_results": {"doubts": ["The bound precursor is partly or wholly an ion, with no bond to the face or the layer. Such ions repel, so this binding holds only for about one to a cell, and doesn't show that they would fill the sites. No hybrid checked that transfer of charge, which semilocal functionals tend to overstate."]}}, "SiO₂": {"cell": "1.45 nm², with 156 atoms in the slab and its layer, 1×1 k-points and a cutoff of 540 eV", "whole_molecule": {"held_by": "no bond or hydrogen bond, going by distances", "shortest_distances_Å": {"its Ru to an inhibitor's O": 2.93}, "height_of_its_Ru_above_the_undisturbed_layer's_highest_heavy_atom_Å": -1.9, "bader_charge_of_the_bound_molecule_e": -0.04, "binding_energy_eV": {"r²SCAN+rVV10": -0.57, "rev-vdW-DF2": -0.41, "optB88-vdW": -0.6, "HSE06-D3(BJ)": -0.54, "spread": "0.19 eV (33%)"}, "vibrations": "estimated", "desorption": {"log10_prefactor_per_second_at_250_C": 15.4, "log10_rate_constant_per_second": {"r²SCAN+rVV10": [10.0, 11.0, 11.7], "rev-vdW-DF2": [11.9, 12.6, 13.0], "optB88-vdW": [9.6, 10.7, 11.5], "HSE06-D3(BJ)": [10.4, 11.3, 12.0], "spread": [2.3, 1.9, 1.5]}}}, "fastest_reaction_by_r²SCAN+rVV10_at_250_C": {"equation": "[C₄H₆O₂]H* + RuO₄ → [C₄H₆O₂]ORuO₂(OH)*, where the inhibitor's group is in square brackets", "sort": "an attack at a C–H bond of the inhibitor's, whose carbon is bonded to C", "lengths_at_its_top_Å": {"C–H, parting": 1.43, "H–O, forming": 1.15, "C–O, forming": 2.47}, "barrier_eV": {"r²SCAN+rVV10": 1.13, "rev-vdW-DF2": 1.03, "optB88-vdW": 1.1, "HSE06-D3(BJ)": 1.07, "spread": "0.10 eV (9%)"}, "top_eV": {"r²SCAN+rVV10": 0.56, "rev-vdW-DF2": 0.62, "optB88-vdW": 0.5, "HSE06-D3(BJ)": 0.54, "spread": "0.12 eV (21%)"}, "reaction_energy_eV": {"r²SCAN+rVV10": -1.43, "rev-vdW-DF2": -1.1, "optB88-vdW": -1.25, "HSE06-D3(BJ)": -2.12, "spread": "1.02 eV (71%)"}, "vibrations": "calculated and estimated", "log10_prefactor_per_second_at_250_C": 12.3}, "log10_rate_of_the_fastest_reaction_per_site_per_second": {"r²SCAN+rVV10": [-5.1, -3.9, -3.1], "rev-vdW-DF2": [-5.8, -4.5, -4.1], "optB88-vdW": [-4.4, -3.4, -2.9], "HSE06-D3(BJ)": [-4.8, -3.7, -2.9], "spread": [1.4, 1.1, 1.2]}, "other_reactions": [{"equation": "O–H* + RuO₄ → O–RuO₃(OH)*", "doubts": ["Some of these results are doubtful; see the notes after them."], "r²SCAN+rVV10": {"top_eV": 1.43, "reaction_energy_eV": 1.27}, "notes_on_the_results": {"doubts": ["At 250 °C its product mostly falls back.", "Its saddle wasn't followed down to the reactants and the products."]}}]}}, "precursor_on_a_layer_with_one_molecule_missing": {"TiN(100)": {"cell": "1.78 nm², with 277 atoms in the slab and its layer, 2×2 k-points and a cutoff of 540 eV", "whole_molecule": {"held_by": "bonding of its O to the face's Ti and bonding of its Ru to an inhibitor's O", "shortest_distances_Å": {"its O to the face's Ti": 1.77}, "height_of_its_Ru_above_the_undisturbed_layer's_highest_heavy_atom_Å": -3.8, "bader_charge_of_the_bound_molecule_e": -1.93, "binding_energy_eV": {"r²SCAN+rVV10": -5.36, "rev-vdW-DF2": -4.13, "optB88-vdW": -4.59, "spread": "1.23 eV (23%)"}, "vibrations": "estimated", "desorption": {"log10_prefactor_per_second_at_250_C": 17.8, "log10_rate_constant_per_second": {"r²SCAN+rVV10": [-45.7, -33.6, -25.3], "rev-vdW-DF2": [-31.1, -21.8, -15.4], "optB88-vdW": [-36.6, -26.2, -19.1], "spread": [14.6, 11.8, 9.9]}}}, "reactions": "No further reaction was searched, since in the learned potential the precursor reacts freely with the face itself. The products of scission of its Ru–O bond didn't keep their bonds as DFT relaxed them."}, "SiO₂": {"cell": "1.45 nm², with 145 atoms in the slab and its layer, 1×1 k-points and a cutoff of 540 eV", "whole_molecule": {"held_by": "no bond or hydrogen bond, going by distances", "shortest_distances_Å": {"its Ru to the face's O": 3.0}, "height_of_its_Ru_above_the_undisturbed_layer's_highest_heavy_atom_Å": -2.2, "bader_charge_of_the_bound_molecule_e": -0.05, "binding_energy_eV": {"r²SCAN+rVV10": -0.58, "rev-vdW-DF2": -0.38, "optB88-vdW": -0.58, "HSE06-D3(BJ)": -0.51, "spread": "0.20 eV (34%)"}, "vibrations": "estimated", "desorption": {"log10_prefactor_per_second_at_250_C": 15.4, "log10_rate_constant_per_second": {"r²SCAN+rVV10": [9.8, 10.9, 11.6], "rev-vdW-DF2": [12.1, 12.8, "at once"], "optB88-vdW": [9.9, 10.9, 11.6], "HSE06-D3(BJ)": [10.6, 11.6, 12.2], "spread": [2.3, 1.9, null]}}}, "fastest_reaction_by_r²SCAN+rVV10_at_250_C": {"equation": "[C₄H₆O₂]H* + RuO₄ → [C₄H₆O₂]ORuO₂(OH)*, where the inhibitor's group is in square brackets", "sort": "an attack at a C–H bond of the inhibitor's, whose carbon is bonded to C", "lengths_at_its_top_Å": {"C–H, parting": 1.48, "H–O, forming": 1.12, "C–O, forming": 2.61}, "barrier_eV": {"r²SCAN+rVV10": 1.21, "rev-vdW-DF2": 1.09, "optB88-vdW": 1.15, "HSE06-D3(BJ)": 1.11, "spread": "0.12 eV (10%)"}, "top_eV": {"r²SCAN+rVV10": 0.63, "rev-vdW-DF2": 0.71, "optB88-vdW": 0.57, "HSE06-D3(BJ)": 0.6, "spread": "0.14 eV (22%)"}, "reaction_energy_eV": {"r²SCAN+rVV10": -1.09, "rev-vdW-DF2": -0.66, "optB88-vdW": -0.82, "HSE06-D3(BJ)": -1.73, "spread": "1.07 eV (98%)"}, "vibrations": "calculated and estimated", "log10_prefactor_per_second_at_250_C": 12.2}, "log10_rate_of_the_fastest_reaction_per_site_per_second": {"r²SCAN+rVV10": [-6.2, -4.9, -4.2], "rev-vdW-DF2": [-7.1, -6.6, -7.4], "optB88-vdW": [-5.5, -5.1, -6.2], "HSE06-D3(BJ)": [-5.8, -4.6, -3.7], "spread": [1.6, 2.0, 3.7]}, "other_reactions": [{"equation": "O–H* + RuO₄ → O–RuO₃(OH)*", "r²SCAN+rVV10": {"top_eV": 0.68, "reaction_energy_eV": 0.63}, "notes_on_the_results": {"doubts": ["At 250 °C its product mostly falls back."]}}]}}, "comparison": {"about": "These are calculated steps on ideal slabs, and no forecast of whether or where a film grows, even where the methods agree. A rule that we built on such steps called 22 of 50 published cases of selective deposition rightly (44%), where always saying “no selectivity” gets 25. What follows comes from the same states as the rates above. The precursor's uptake is how often an empty site gains it for at least a second. Where the bound molecule stays that long, every collision is assumed to count, less any that a calculated saddle before that state turns back. Otherwise it's the collisions times the chance of its likeliest reaction that leaves its central atom there. It has a range where a product can fall back or carry that atom off, or where the whole molecule, if it ignored its neighbours, would fill most sites but leaves within a second, as the further step that uses that state up takes a second or no time. Where r²SCAN+rVV10 has a by-product leave within that second, its calculated exit is the further step, and gives no range. By our own criterion the inhibitor stays where a lone molecule takes the layer's form within 100 s at 100 Pa, and then can't return to the gas within a second. A form that loses an H to a metal, or an acidic one to a bare metallic nitride's N or a metal's adsorbed O (whose hop to the metal is assumed), stays instead unless it's over 0.2 eV uphill in free energy, with that H adsorbed or gone as H₂ at 0.1 Pa, and always where we lack the H's energy. The layer is then taken to be complete, unless heat removes one of its molecules, or takes one over the top of a scission on a metal (other than a β hydrogen's), within a second, which may only thin it, and the precursor then has no rate. Nor has it where a form that wouldn't last crosses such a top, or loses one of two fragments other than H, sooner than it returns to the gas. Otherwise, where no form stays the surface is taken to be clean, though a few molecules may still break there, and where only another form does, whose layer wasn't calculated, the precursor has no rate. A layer is full by our own cut-off on what a further molecule gains, and a missing molecule's site is as it was before the inhibitor came. Further bonds, cross-links and reactions of a molecule's leftover ligands are left out, and only a few sorts of loss were searched. A form that has given off a by-product is assumed not to return, though on a hydroxylated oxide it might, by taking a neighbouring OH's proton.", "the_inhibitor's_fate": {"TiN(100)": {"note": "These leave out a possible way of decomposing, which wasn't searched.", "r²SCAN+rVV10": ["stays", "stays", "stays"], "rev-vdW-DF2": ["stays", "stays", "stays"], "optB88-vdW": ["stays", "stays", "stays"]}, "SiO₂": {"r²SCAN+rVV10": ["stays", "stays unless it decomposes", "stays unless it decomposes"], "rev-vdW-DF2": ["stays unless it decomposes", "stays unless it decomposes", "stays unless it decomposes"], "optB88-vdW": ["stays", "stays unless it decomposes", "stays unless it decomposes"], "HSE06-D3(BJ)": ["stays", "stays unless it decomposes", "stays unless it decomposes"], "ωB97M-V": ["stays", "stays unless it decomposes", "stays unless it decomposes"]}}, "log10_of_the_precursor's_uptake_on_TiN(100)_over_that_on_SiO₂": {"without the inhibitor": {"r²SCAN+rVV10": ["11.3 to 23.4", "10.0 to 22.0", "9.1 to 21.1"], "rev-vdW-DF2": ["12.2 to 24.7", "10.7 to 23.1", "9.6 to 21.9"], "optB88-vdW": ["10.1 to 22.2", "9.0 to 21.1", "8.2 to 20.3"], "spread": [2.5, 2.0, 1.6]}}, "at_250_C": {"the inhibitor": "By r²SCAN+rVV10, on TiN(100) the inhibitor stays, and on SiO₂ it stays unless it decomposes. On TiN(100) the layer's form lasts only if the H that it loses is carried off. On TiN(100) the layer may decompose far sooner than calculated, by a scission that wasn't searched. On TiN(100) no rate is given for the layer's loss by H₂. On SiO₂ no path was found for a loss by heat (C₄H₇O₂* + H* → nPrCOOH), but its energy is only +1.6 eV, so heat may thin the layer.", "without the inhibitor": "By r²SCAN+rVV10, on TiN(100) the precursor binds by 8.8 eV and stays, and is assumed to be taken up at every collision, which is an upper limit, as any barrier on its way in is left out. On TiN(100) its bound state already has a bond far longer than in the gas, and so is partly reacted. On SiO₂ the precursor is taken up by reacting (O–H* + RuO₄ → O–RuO₃(OH)*), at under 10^-10 s⁻¹, or at about 10^-6 s⁻¹ if that product, which can fall back, is used up at once. Its calculated uptake is at least tenfold faster on TiN(100) by all 3 methods."}}, "run_times": {"about": "Measured hours of all the calculations that this pair draws on, most of which other records share. A card is a GPU.", "programs": ["dft", "dft", "PET-MAD-S 1.6.0", "dft-python", "simple-dftd3 1.7"], "r²SCAN+rVV10": {"core_hours": 2773.69}, "rev-vdW-DF2": {"core_hours": 252.36}, "optB88-vdW": {"core_hours": 237.54}, "HSE06-D3(BJ)": {"core_hours": 73.66, "card_hours": 0.05}, "ωB97M-V": {"core_hours": 115.88, "card_hours": 0.1}, "searches, and other runs": {"core_hours": 1106.9, "card_hours": 0.28}}}